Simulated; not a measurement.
{"formula": "Cd2TeSe", "space_group": "I-42d", "property": "spin–orbit splittings at the band edges", "method": {"name": "r²SCAN with spin–orbit coupling", "program": "dft", "known_error": "In our tests on 11 semiconductors with no atom heavier than tellurium, r²SCAN's split-off energies were typically 5% under the measured ones (in Carrier and Wei, arXiv:cond-mat/0403409), while its gaps are usually too narrow, and its spin splittings have had only one test against measurement (Sakano et al., arXiv:1205.3005)."}, "notes": ["The bands, and so the gap, were made self-consistent with spin–orbit coupling, with no atom moved.", "The remaining notes are on the crystal's structure and ground state.", "Without spin–orbit coupling, a narrow gap in r²SCAN+rVV10 of a compound of Sb, Te, Hg or Tl can be too wide as well as too narrow.", "With spin–orbit coupling a gap in r²SCAN+rVV10 is usually too narrow, so it needn't be nearer the real one than the gap without."], "structure": {"cell": {"a": 6.309, "c": 12.603}, "sites": [["Cd", "8d", 0.2721, 0.25, 0.125], ["Te", "4a", 0, 0, 0], ["Se", "4b", 0, 0, 0.5]], "relaxed_in": "r²SCAN+rVV10", "starting_structure": "a calculated one from the Alexandria database"}, "values": {"r²SCAN_gap_without_the_coupling_eV": 1.08, "r²SCAN_gap_with_the_coupling_eV": 0.9, "valence_top_at": "Γ", "conduction_bottom_at": "Γ", "valence_split_off_energy_eV": 0.61, "valence_spin_splitting_meV": 0, "valence_spin_splitting_coefficient_α_eV_Å": "under 0.05", "conduction_spin_splitting_meV": 0, "conduction_spin_splitting_coefficient_α_eV_Å": "under 0.05"}, "ground_state": {"method": "r²SCAN+rVV10", "program": "dft", "energy_above_hull_meV_per_atom": 7, "magnetic_order": "none"}, "notes_on_the_results": {"notes": ["Without the coupling, the valence edge at Γ has three levels within 53 meV. With it, the second pair of levels there lies 42 meV lower than the first, and the third 632 meV lower. That fits one threefold level which the crystal field has split, with a split-off energy of 609 meV, though the levels' orbitals weren't examined.", "Without the coupling, the conduction edge isn't a threefold level that lies clear of the other bands, so it gets no split-off energy.", "Spins at the valence edge: the band's two branches lie within 1 meV of each other. Near Γ they have no splitting that is linear in k, or one with a coefficient under 0.05 eV Å.", "Spins at the conduction edge: the band's two branches lie within 1 meV of each other. Near Γ they have no splitting that is linear in k, or one with a coefficient under 0.05 eV Å."]}, "run_times": {"this_property": ["r²SCAN single point, 2 runs (8 atoms): 12 s (36 k-points) and 18 s (147 k-points) on 4 vCPUs.", "r²SCAN single point with band energies, 2 runs (8 atoms, 36 k-points): 14 s (bands at 3 k-points) and 43 s (bands at 39 k-points) on 4 vCPUs (AMD EPYC).", "r²SCAN+SOC single point with band energies (8 atoms, 36 k-points, with a search for the band edges): 2.5 min on 16 vCPUs (AMD EPYC).", "Together these used 46 vCPU-minutes."]}}